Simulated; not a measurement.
{"formula": "KAuS5", "space_group": "Ibam", "property": "point defect", "of": {"defect": "Se on S's site", "site": ["S", "16k", 0.2086, 0.1795, 0.1072]}, "method": {"name": "r²SCAN supercell at one k-point, searched from several starting structures in PBEsol, corrected for its size, and set against HSE06's band edges", "program": "VASP 6.6.1, with our DFT code for the band edges and the permittivity, and pydefect 0.10.1 for the correction"}, "notes": ["The band edges are HSE06's, by our DFT code, 2.6 eV apart. Aligned by the mean electrostatic potential, HSE06's valence-band top lies 0.36 eV below r²SCAN's, and its conduction-band bottom 0.26 eV above r²SCAN's, whose gap is 2.00 eV with the supercell's settings. These values leave out spin–orbit coupling, which narrows the ground state's gap by 0.06 eV. Unless it is said below, a deep level stays put while those edges move, so its depth changes by that edge's shift.", "An electron that might trap itself beside it wasn't sought. Only the nearest neighbours are listed, so longer bonds may be left out.", "The remaining notes are on the crystal's structure and ground state.", "The gap in r²SCAN is typically 20 to 30% too narrow, by our tests."], "caution": "Some of these results are doubtful; see the notes after them.", "structure": {"cell": {"a": 8.463, "b": 10.869, "c": 15.601}, "sites": [["K", "4a", 0, 0, 0.25], ["K", "4d", 0.5, 0, 0], ["Au", "8g", 0, 0.3633, 0.25], ["S", "8j", 0.0669, 0.161, 0], ["S", "16k", 0.2006, 0.3608, 0.1493], ["S", "16k", 0.2086, 0.1795, 0.1072]], "relaxed_in": "r²SCAN", "starting_structure": "a measured one from the Crystallography Open Database"}, "values": {"stable_charges": null, "transition_levels": null, "formation_energy_with_fermi_level_at_valence_band_top_eV": null, "formation_energy_with_fermi_level_in_mid_gap_eV": null}, "ground_state": {"method": "r²SCAN", "program": "our DFT code", "energy_above_hull_meV_per_atom": 0, "magnetic_order": "none"}, "notes_on_the_results": {"notes": ["Charges from +2 to −2 were calculated, in a supercell of 56 atoms whose images lie 10.4 Å apart. There, at one mean-value k-point, away from Γ, VASP relaxed 16 defect structures with PBEsol, and then, with r²SCAN, the best at each charge that the defect held. A relaxation stops, often at its first step in the second functional, once it is predicted to gain under 4 meV more in the first or 8 meV in the second, and that gain is counted. One that runs out of steps may have up to 50 meV left. The size correction (after Kumagai and Oba) uses a static permittivity of 5.6 to 8.1 by axis. Of three sites it is on the one that is lowest at a charge of 0, by 0.06 and 0.08 eV in PBEsol. Its other charges were started only there, and on another site its levels may differ.", "The defect's levels aren't settled, since at a charge of −2 the whole cell rearranged. Started from the same rearrangement, the perfect supercell gains nothing that matters in PBEsol, so the rearrangement is the defect's own, and reaches too far for this cell.", "The study goes on without counting those runs of the defect, so none of the numbers below is settled. That leaves no calculated state at a charge of −2, though one there may be stable. It may lie far lower, so any formation energy below may be far too high, and any charge beyond those that were calculated is a guess. As the Fermi level rises through the gap, the defect's charge goes from 0 to −1. (0/−1) lies 2.49 eV above the valence-band top and 0.13 eV below the conduction-band bottom.", "At a charge of 0, it has 2 S at 2.23 Å, where S had 2 S at 2.07 Å. At a charge of −1, with one unpaired electron and 71% of the atoms' spin on one S and one Se, it has 1 S at 2.22 Å, where S had 2 S at 2.07 Å (of which 1 S is now 2.85 Å away), and lies 0.4 Å off the site.", "Formation energy, not settled: 0.03 eV with the Fermi level in mid-gap (0.03 eV at the valence-band top and −0.10 eV at the conduction-band bottom), under the conditions of growth that favour the defect most, with chemical potentials, counted from the elements at 0 K, of −0.01 eV for Se and 0.00 eV for S, in equilibrium with solid K₃AuS₁₃ (structure by analogy) and solid AuSe from the Materials Project. Where the energy is below zero, the defect would form until it had moved the Fermi level.", "At a charge of −2 at least one starting structure didn't settle, or rearranged the whole cell, and is left out.", "These further numbers aren't settled. A state at a charge of −2 isn't counted, since the whole cell rearranged. If it is counted, then by r²SCAN's own states, at 0, −1 and −2, (0/−2) lies 0.49 eV below the conduction-band bottom."], "on_the_method": {"known_error": "This sort of defect wasn't checked systematically, but donors' levels deeper than 0.1 eV were 0.4 eV from measured ones on average, and anion vacancies' 0.6 eV; formation energies were 0.5 eV off for Schottky and Frenkel pairs, nearly all in halides, and a like calculation of neutral oxygen vacancies was 0.8 eV off."}}, "run_times": {"this_property": ["Our DFT code, r²SCAN single point (28 atoms, 16 k-points): 8 s on 4 vCPUs (AMD EPYC).", "Our DFT code, HSE06 single point (28 atoms, 16 k-points): 84 s on 32 vCPUs (Intel Xeon).", "Our DFT code, r²SCAN single point with band energies (28 atoms, 36 k-points, bands at 4 k-points): 13 s on 16 vCPUs (Intel Xeon).", "Our DFT code, r²SCAN DFPT Γ-point phonons, permittivity and Born charges with their ground state (28 atoms, 24 k-points, further k-points of its own for the field's response): 2.3 min on 16 vCPUs (AMD EPYC).", "pydefect, finite-size charge corrections, 13 runs: 2 to 3 s each on 4 vCPUs (AMD EPYC), summing to 29 s.", "Its runs, timed or not, include those on the perfect crystal, and any on an element, but not those behind its hull of competing phases."]}}